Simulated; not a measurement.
{"series": "Si in place of As at the dislocations of BAs", "what_changes": "the dislocation", "about": "These values are gathered from the members' own records, and the series may have further members that aren't given here. A pair of members is compared in the methods that have both. The methods disagree on it if two put it in opposite orders, each by more than any stated margin, and it's otherwise too close to tell if one is within that margin. Signs are counted likewise. A percentage is null where the mean size is within the margin. Agreement between methods doesn't show that they're right.", "quantities": [{"quantity": "the binding energy at the best place found, with the Fermi level at mid-gap unless a note says otherwise, in eV (positive for attraction)", "methods_and_checks": ["Plane-wave PAW DFT, on periodic arrays of dislocations 1 to 4 nm apart. r²SCAN relaxed the structures, and the other methods are single points. This kind of calculation missed its small check against measurements. In Si, r²SCAN binds neutral O 44% and neutral B 90% more strongly than measured, and neutral Au 53% more weakly, though measurements average over sites. A weaker check of sites, mostly against images of nitride alloys, passed with 9 of 10: in eight cases in GaN, AlN and diamond (four from one experiment) r²SCAN puts the solute on the observed side of the core, as its size alone would, and in GaN it picks the dislocation that gathers more Al, but not the one that gathers more Mg. Binding energies in other hosts, and the charge levels, are unchecked."], "members": [{"member": "90° Shockley partial (As core; double period)", "note": "Its charge is −1 at the core and −1 in the perfect crystal. Its Fermi level is 15% of the way up the gap. Its record lists doubts."}, {"member": "90° Shockley partial (B core; double period)", "note": "Its charge is −1 at the core and −1 in the perfect crystal. In r²SCAN the clean cell would itself take up charge at that Fermi level, so the neutral line isn't the true reference there. Its record lists other doubts."}, {"member": "30° Shockley partial (As core)", "note": "Its charge is −1 at the core and −1 in the perfect crystal. In r²SCAN the clean cell would itself take up charge at that Fermi level, so the neutral line isn't the true reference there. Its record lists other doubts.", "r²SCAN": 0.67, "HSE06": 0.73, "dielectric-dependent r²SCAN hybrid": 0.72}, {"member": "30° Shockley partial (B core)", "note": "Its charge is −1 at the core and −1 in the perfect crystal. In r²SCAN the clean cell would itself take up charge at that Fermi level, so the neutral line isn't the true reference there. Its record lists other doubts.", "r²SCAN": -0.11, "HSE06": -0.12, "dielectric-dependent r²SCAN hybrid": -0.12}]}]}